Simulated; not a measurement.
{"formula": "LaYIn2", "space_group": "Fm-3m", "property": "plasma frequency and Fermi velocity", "method": {"name": "r²SCAN", "program": "The DFT code and BoltzTraP2 26.3.1", "known_error": "In our tests on 28 metals, its plasma frequencies missed the measured ones by 13% in the median and were mostly too high, most of all in the magnets Fe and FeSn, at 1.7 and 2.6 times the measured."}, "notes": ["BoltzTraP2 interpolated the bands from 72 irreducible k-points. The sums over the Fermi surface are at 300 K, without spin–orbit coupling. The plasma frequency is Drude's, unscreened. All electrons are taken to have one mean free path λ, which isn't calculated. Correlations that make electrons heavier are left out."], "values": {"plasma_frequency_eV": 3.65, "rms_fermi_velocity_1e5_m_per_s": 5.6, "resistivity_times_mean_free_path_1e-16_ohm_m2": 23.7}, "structure": {"cell": {"a": 7.719}, "sites": [["La", "4a", 0, 0, 0], ["Y", "4b", 0.5, 0.5, 0.5], ["In", "8c", 0.25, 0.25, 0.25]], "relaxed_in": "r²SCAN", "starting_structure": "a calculated one from the Alexandria database"}, "ground_state": {"method": "r²SCAN", "program": "dft", "energy_above_hull_meV_per_atom": 28, "magnetic_order": "none"}, "notes_on_the_results": {"notes": ["On their own k-mesh, these sums have 0.47 states per eV and atom at the Fermi level."]}, "run_times": {"this_property": ["r²SCAN single point with band energies, 3 runs (4 atoms, 7×7×7 k-mesh): from 6 s (bands at 35 k-points) to 15 s (bands at 320 k-points) on 4 vCPUs (AMD EPYC), summing to 28 s.", "BoltzTraP2, band interpolation and Boltzmann transport, 2 runs (4 atoms): 7 s (3 bands, 35 irreducible k-points) and 8 s (4 bands, 72 irreducible k-points) on 4 vCPUs (AMD EPYC).", "Together these used 2.9 vCPU-minutes."]}}